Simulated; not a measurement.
{"formula": "Pd3Pt4Al2", "space_group": "C2/m", "property": "orbital make-up of the electronic states", "method": {"name": "r²SCAN, with Löwdin's projections of the states", "program": "our DFT code", "known_error": "In our tests on 61 crystals, our DFT code and VASP agreed within 0.05 eV on a centre and 1 point on a share nine times in ten, but another choice of orbitals often changes a share by 10 to 60% of itself, and typically moves a centre by 0.1 eV, or by 0.3 for an early metal's d and 0.7 for a metal's p."}, "notes": ["Our DFT code projects the states on free atoms' orbitals, made orthogonal by Löwdin's method, and our own script averages over energy, so counts and shares are approximate.", "A shell's centre is the mean energy of the middle 80% of its filled states, over all its element's atoms, and its marks are the means around their 10% and 90% points. Its count includes its share of the bonds, so a formally empty shell has one too.", "Energies are from the Fermi level, and states are counted down to −12 eV, or −17 for Al 3p. A shell may have gaps between its marks, so its centre is a mean and needn't be a level. Weight in a distant band can pull a mark far out, and the centre too.", "Densities of states are of both spins, and are converged to about 5%, except beside narrow peaks and in dips. Those at the Fermi level are averaged over about 0.1 eV, so beside a steep edge they take in its tail.", "The rest of the states lies in shells that aren't named, such as most elements' outer s, or in no orbital, as between the atoms. Most metals' empty p shells aren't projected on, so their neighbours' counts and shares take in part of that weight.", "These states are calculated without spin–orbit coupling, which would split Pt 5d."], "values": {"filled_shells": {"Pd 4d": {"electrons_per_atom": 9.3, "centre_eV": -2.99, "lower_mark_eV": -5.5, "upper_mark_eV": -0.8}, "Pt 5d": {"electrons_per_atom": 9.0, "centre_eV": -3.38, "lower_mark_eV": -5.7, "upper_mark_eV": -0.9}, "Al 3p": {"electrons_per_atom": 2.1, "centre_eV": -4.41, "lower_mark_eV": -7.1, "upper_mark_eV": -1.2}}, "states_at_the_fermi_level_per_eV_per_atom": 0.55, "mean_states_per_eV_per_atom_in_ranges_from_the_fermi_level": {"−1.5 to 0 eV": 1.02, "−0.3 to 0 eV": 0.74, "0 to 0.3 eV": 0.47, "0 to 1.5 eV": 0.37}, "shares_at_the_fermi_level_percent": {"Pt 5d": 42, "Pd 4d": 36, "Al 3p": 9, "the rest": 13}, "states_at_the_fermi_level_per_eV_per_atom_of_its_element": {"Pd 4d": 0.6, "Pt 5d": 0.52, "Al 3p": 0.21}}, "structure": {"cell": {"a": 8.55, "b": 3.966, "c": 8.173, "beta": 106.81}, "sites": [["Pd", "2a", 0, 0, 0], ["Pd", "4i", 0.3338, 0, 0.4525], ["Pt", "4i", 0.0037, 0, 0.6704], ["Pt", "4i", 0.3335, 0, 0.1107], ["Al", "4i", 0.3336, 0, 0.781]], "relaxed_in": "r²SCAN", "starting_structure": "a calculated one from the Alexandria database"}, "ground_state": {"method": "r²SCAN", "program": "our DFT code", "energy_above_hull_meV_per_atom": 54, "magnetic_order": "none"}, "notes_on_the_results": {"notes": ["Within 1.5 eV of the Fermi level the density of states, per eV and atom and averaged over about 0.1 eV, is highest (1.45) at the lower end of that range. Within 1.5 eV of the Fermi level it is lowest (0.27) at the upper end of that range."]}, "run_times": {"this_property": ["Our DFT code, r²SCAN single point with density of states (9 atoms, 500 k-points, 2,916-point k-mesh for the density of states): 39 s on 16 vCPUs (AMD EPYC)."]}}